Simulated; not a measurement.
{"formula": "HoPtSi", "space_group": "Pnma", "property": "orbital make-up of the electronic states", "method": {"name": "r²SCAN, with Löwdin's projections of the states", "program": "our DFT code", "known_error": "In our tests on 61 crystals, our DFT code and VASP agreed within 0.05 eV on a centre and 1 point on a share nine times in ten, but another choice of orbitals often changes a share by 10 to 60% of itself, and typically moves a centre by 0.1 eV, or by 0.3 for an early metal's d and 0.7 for a metal's p."}, "notes": ["Our DFT code projects the states on free atoms' orbitals, made orthogonal by Löwdin's method, and our own script averages over energy, so counts and shares are approximate.", "A shell's centre is the mean energy of the middle 80% of its filled states, over all its element's atoms, and its marks are the means around their 10% and 90% points. Its count includes its share of the bonds, so a formally empty shell has one too.", "Energies are from the Fermi level, and states are counted down to −12 eV, or −17 for Ho 5d and Si 3p. A shell may have gaps between its marks, so its centre is a mean and needn't be a level. Weight in a distant band can pull a mark far out, and the centre too.", "Densities of states are of both spins, and are converged to about 5%, except beside narrow peaks and in dips. Those at the Fermi level are averaged over about 0.1 eV, so beside a steep edge they take in its tail.", "The rest of the states lies in shells that aren't named, such as most elements' outer s, or in no orbital, as between the atoms. Most metals' empty p shells aren't projected on, so their neighbours' counts and shares take in part of that weight.", "The d shell of Ho is wide enough to take in part of the neighbours' states, so its weight in the filled states and at the Fermi level can be too high.", "These states are calculated without spin–orbit coupling, which would split Pt 5d.", "The remaining notes are on the crystal's structure and ground state.", "A real form can lie above another if it is made at high pressure or temperature. DFT can also misrank two forms, as r²SCAN puts rutile above anatase, and hcp Co above bcc.", "Ho is calculated as trivalent, with its 4f electrons held in the core, so their moment and levels are left out. Its PAW file is pslibrary's, regenerated with an added f projector that was set by agreement with VASP.", "The ground state's values with spin–orbit coupling are our DFT code's without it, plus the changes that VASP finds in r²SCAN, since our DFT code can't add it with our PAW files that hold 4f electrons in the core."], "values": {"filled_shells": {"Ho 5d": {"electrons_per_atom": 2.2, "centre_eV": -3.07, "lower_mark_eV": -7.6, "upper_mark_eV": -0.4}, "Pt 5d": {"electrons_per_atom": 8.9, "centre_eV": -4.07, "lower_mark_eV": -5.6, "upper_mark_eV": -2.2}, "Si 3p": {"electrons_per_atom": 3.0, "centre_eV": -3.43, "lower_mark_eV": -6.1, "upper_mark_eV": -0.6}}, "states_at_the_fermi_level_per_eV_per_atom": 0.4, "mean_states_per_eV_per_atom_in_ranges_from_the_fermi_level": {"−1.5 to 0 eV": 0.54, "−0.3 to 0 eV": 0.43, "0 to 0.3 eV": 0.33, "0 to 1.5 eV": 0.41}, "shares_at_the_fermi_level_percent": {"Ho 5d": 39, "Si 3p": 30, "Pt 5d": 19, "the rest": 12}, "states_at_the_fermi_level_per_eV_per_atom_of_its_element": {"Ho 5d": 0.47, "Pt 5d": 0.23, "Si 3p": 0.36}}, "structure": {"cell": {"a": 6.96, "b": 4.258, "c": 7.412}, "sites": [["Ho", "4c", 0.0038, 0.25, 0.2013], ["Pt", "4c", 0.2998, 0.25, 0.915], ["Si", "4c", 0.1868, 0.25, 0.5882]], "relaxed_in": "r²SCAN", "starting_structure": "a calculated one from the Materials Project"}, "ground_state": {"method": "r²SCAN", "program": "our DFT code", "energy_above_hull_meV_per_atom": 8, "magnetic_order_without_4f_moments": "none"}, "notes_on_the_results": {"notes": ["Within 1.5 eV of the Fermi level the density of states, per eV and atom and averaged over about 0.1 eV, is highest (0.89) at +1.30 eV. Within 1.5 eV of the Fermi level it is lowest (0.22) at +0.75 eV.", "The remaining notes are on the crystal's structure and ground state.", "The crystal lies 8 meV per atom above another structure of this formula, one from Alexandria in space group Imm2."]}, "run_times": {"this_property": ["Our DFT code, r²SCAN single point with density of states (12 atoms, 200 k-points, 1,440-point k-mesh for the density of states): 30 s on 16 vCPUs (AMD EPYC)."]}}